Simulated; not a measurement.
{"material": "amorphous Al₇₃Si₁₄Y₁₃ oxide", "family": "silicate glasses and oxynitrides", "design": {"base": "Al", "second": "Y", "second_percent": 13, "third": "Si", "third_percent": 14, "fourth": null, "fourth_percent": 0, "nitrogen": 0}, "nominal_atomic_percent": {"Al": 28.4, "O": 61.09, "Si": 5.45, "Y": 5.06}, "method": "One cell of this glass, which learned potentials quenched from the melt and DFT then relaxed. One cell's values scatter about the glass's. Springs kept the hot anions from pairing. So fast a quench leaves more disorder than a real glass has, and the composition may really crystallise or unmix. VASP then calculated the cells in r²SCAN+rVV10 at one k-point, without spin. A cell counts as relaxed if no force is over 0.15 eV/Å. A learned potential proposes how the ions follow a strain or a field, and directions in which it slides are pinned. That can leave one cell's modulus a fifth too high. The moduli are Voigt's averages, an upper bound. Neighbours are counted within 1.32 times the cation's usual distance to its three nearest anions, and their means are over the cations. The mean bond length averages each kind of bond's median. The formation energy is from the elements' crystals and molecules, whose runs had their own cutoff and k-meshes, with no correction. The electrons' responses are plain r²SCAN's. The spectrum is of independent electrons on a finer mesh, with the empty bands raised by HSE06's shift. Tauc's line is fitted where α is 30,000 to 200,000 per cm, and no gap is given where it ends well below the cells' lowest transitions. The index is at 633 nm, from ε∞ in a finite field, with that spectrum's dispersion.", "check_against_measurements": {"summary": "Against measurements on dense films and bulk glasses of oxides and oxynitrides, this method's mean error, and its root-mean-square error in a change, were: density 1% low and 5% (45 cases); Young's modulus 18% low and 21% (29 cases); index 1% high and 3% (34 cases); dielectric constant κ 3% low and 37% (76 cases); Tauc gap 13% low and 23% (31 cases, and 1 with no value). Over amorphous materials of all sorts, they were 1% high and 2% for 50 bond lengths, and 1% high and 13% for 53 coordination numbers. No formation energy or thermal conductivity was compared.", "properties": {"density": {"bar": "met", "least_change_taken_as_resolved": "12%"}, "Young's modulus": {"bar": "missed, with an error in a change of 21% (23% among films), against a bar of 11% and 64% for predicting no change", "least_change_taken_as_resolved": "26%"}, "refractive index": {"bar": "missed, with an error in a change of 4.1% among films, against a bar of 3.5% and 19% for predicting no change", "least_change_taken_as_resolved": "7%"}, "dielectric constant κ": {"bar": "missed, with an error in a change of 37% (45% among films), against a bar of 15% and 90% for predicting no change", "least_change_taken_as_resolved": "57%"}, "Tauc gap": {"bar": "missed, with an error in a change of 23%, against a bar of 9% and 39% for predicting no change", "least_change_taken_as_resolved": "26%"}, "mean bond length": {"bar": "missed, with an error in a change of 2.7% among films, against a bar of 2% and 22% for predicting no change", "least_change_taken_as_resolved": "4%"}, "mean coordination number": {"bar": "missed, with an error in a change of 13% (15% among films), against a bar of 10% and 69% for predicting no change", "least_change_taken_as_resolved": "17%"}}}, "atoms_in_the_cell": {"Al": 29, "O": 63, "Si": 6, "Y": 5}, "density_g_per_cm3": 3.207, "youngs_modulus_gpa": 114.844, "mean_coordination": 4.725, "mean_bond_length_angstrom": 1.885, "formation_energy_ev_per_atom": -3.241, "bulk_modulus_gpa": 90.226, "shear_modulus_gpa": 44.587, "failures": [], "structure_from_the_learned_potential": {"cubic_cell_side_angstrom": 10.763, "positions_angstrom": {"Al": [[3.163, 0.003, 1.333], [8.817, 7.418, 4.306], [8.025, 3.01, 9.924], [4.865, 8.069, 1.423], [0.685, 2.838, 5.705], [8.403, 6.116, 9.121], [6.24, 4.14, 1.656], [10.079, 5.15, 6.335], [10.633, 4.08, 9.002], [3.503, 0.318, 9.161], [8.392, 4.801, 3.736], [2.443, 8.229, 10.2], [9.19, 9.262, 8.248], [2.465, 1.085, 6.674], [2.946, 8.517, 7.225], [1.248, 0.22, 3.436], [10.023, 1.303, 7.961], [0.308, 8.686, 5.666], [7.216, 6.198, 6.341], [8.536, 2.372, 5.696], [6.659, 0.449, 8.264], [4.853, 10.216, 5.847], [9.845, 7.684, 0.017], [5.977, 10.043, 2.837], [4.071, 1.601, 3.918], [3.331, 4.249, 5.673], [2.296, 8.048, 2.386], [1.544, 6.394, 4.876], [7.209, 6.96, 1.378]], "O": [[9.879, 3.294, 6.454], [1.716, 7.749, 6.267], [1.397, 3.773, 8.238], [7.368, 3.028, 0.872], [10.169, 0.344, 2.426], [8.924, 9.101, 3.721], [0.754, 8.103, 10.555], [5.476, 1.046, 3.031], [2.576, 10.064, 10.356], [3.492, 3.804, 9.931], [4.54, 8.545, 6.444], [3.255, 5.842, 4.939], [5.869, 5.381, 5.506], [3.81, 4.329, 7.343], [0.845, 4.812, 5.479], [3.21, 7.604, 0.847], [3.217, 1.847, 8.213], [6.067, 7.848, 0.07], [3.621, 0.564, 5.327], [1.741, 9.765, 2.011], [4.537, 3.288, 4.574], [10.308, 7.09, 5.231], [7.516, 10.607, 1.983], [8.728, 1.12, 4.341], [0.947, 1.685, 0.059], [5.875, 9.664, 4.538], [0.147, 4.33, 10.699], [9.44, 9.072, 1.069], [6.031, 0.392, 6.65], [3.705, 1.395, 0.194], [1.277, 7.062, 3.292], [7.726, 4.568, 9.388], [1.035, 9.901, 4.718], [6.931, 2.997, 5.809], [10.227, 2.769, 1.917], [2.792, 10.267, 7.602], [7.389, 7.671, 5.377], [7.098, 6.688, 7.975], [9.718, 9.287, 6.595], [5.931, 5.803, 1.6], [4.787, 3.211, 1.433], [9.889, 5.445, 8.086], [8.427, 6.35, 2.949], [4.777, 9.964, 1.408], [7.061, 1.585, 9.518], [7.47, 9.613, 8.159], [2.135, 3.428, 1.436], [9.624, 2.599, 9.132], [0.505, 1.82, 4.148], [9.245, 3.364, 4.022], [10.077, 10.586, 8.997], [8.525, 1.099, 7.009], [8.563, 6.527, 0.274], [6.777, 4.09, 3.413], [8.509, 5.347, 5.478], [5.19, 10.54, 9.195], [2.424, 2.716, 5.709], [0.702, 1.347, 6.903], [3.375, 7.856, 8.788], [2.776, 1.036, 2.816], [6.386, 8.19, 2.518], [9.295, 7.785, 9.112], [3.896, 8.188, 3.078]], "Si": [[3.437, 3.026, 0.576], [9.842, 1.964, 3.317], [6.029, 3.869, 4.868], [2.97, 3.504, 8.42], [8.953, 9.951, 2.348], [0.626, 3.078, 0.83]], "Y": [[5.73, 8.264, 8.813], [6.029, 1.225, 0.716], [5.122, 7.358, 4.527], [7.885, 10.151, 5.631], [0.334, 10.453, 0.155]]}}, "structure_relaxed_by_dft": {"cubic_cell_side_angstrom": 10.756, "positions_angstrom": {"Al": [[3.167, 10.748, 1.331], [8.803, 7.414, 4.3], [8.006, 3.023, 9.904], [4.867, 8.055, 1.423], [0.692, 2.85, 5.7], [8.39, 6.116, 9.107], [6.216, 4.149, 1.669], [10.069, 5.152, 6.325], [10.634, 4.093, 8.995], [3.497, 0.322, 9.164], [8.397, 4.791, 3.725], [2.435, 8.211, 10.187], [9.181, 9.255, 8.254], [2.464, 1.092, 6.676], [2.937, 8.522, 7.209], [1.254, 0.209, 3.434], [10.022, 1.31, 7.964], [0.301, 8.666, 5.663], [7.21, 6.191, 6.337], [8.539, 2.368, 5.699], [6.648, 0.443, 8.27], [4.858, 10.222, 5.832], [9.836, 7.666, 0.029], [5.983, 10.045, 2.829], [4.067, 1.603, 3.909], [3.351, 4.248, 5.679], [2.295, 8.024, 2.378], [1.543, 6.377, 4.861], [7.2, 6.956, 1.377]], "O": [[9.877, 3.296, 6.453], [1.711, 7.733, 6.256], [1.414, 3.804, 8.247], [7.344, 3.059, 0.854], [10.175, 0.337, 2.433], [8.918, 9.095, 3.723], [0.749, 8.086, 10.55], [5.475, 1.049, 3.03], [2.576, 10.05, 10.353], [3.496, 3.809, 9.944], [4.528, 8.557, 6.425], [3.257, 5.834, 4.937], [5.868, 5.369, 5.496], [3.853, 4.312, 7.349], [0.838, 4.808, 5.471], [3.209, 7.601, 0.842], [3.209, 1.848, 8.222], [6.06, 7.824, 0.061], [3.617, 0.571, 5.322], [1.749, 9.747, 2.018], [4.537, 3.283, 4.562], [10.297, 7.076, 5.216], [7.523, 10.617, 1.978], [8.724, 1.12, 4.337], [0.939, 1.697, 0.04], [5.884, 9.663, 4.529], [0.139, 4.353, 10.696], [9.441, 9.061, 1.073], [6.032, 0.394, 6.651], [3.694, 1.394, 0.204], [1.277, 7.013, 3.262], [7.689, 4.566, 9.335], [1.033, 9.875, 4.713], [6.933, 2.987, 5.804], [10.201, 2.762, 1.906], [2.782, 10.269, 7.602], [7.381, 7.662, 5.368], [7.096, 6.707, 7.965], [9.714, 9.259, 6.601], [5.903, 5.817, 1.642], [4.768, 3.215, 1.458], [9.879, 5.448, 8.077], [8.411, 6.344, 2.942], [4.78, 9.953, 1.407], [7.077, 1.573, 9.52], [7.464, 9.607, 8.163], [2.114, 3.433, 1.448], [9.614, 2.618, 9.125], [0.519, 1.812, 4.145], [9.26, 3.363, 4.028], [10.067, 10.585, 8.997], [8.533, 1.098, 7.007], [8.547, 6.508, 0.275], [6.783, 4.072, 3.407], [8.502, 5.342, 5.466], [5.184, 10.541, 9.202], [2.432, 2.727, 5.726], [0.703, 1.357, 6.907], [3.365, 7.859, 8.771], [2.775, 1.032, 2.811], [6.399, 8.203, 2.505], [9.287, 7.778, 9.118], [3.894, 8.178, 3.074]], "Si": [[3.423, 3.023, 0.594], [9.843, 1.958, 3.315], [6.03, 3.857, 4.86], [2.985, 3.507, 8.427], [8.952, 9.945, 2.349], [0.61, 3.087, 0.824]], "Y": [[5.707, 8.253, 8.802], [6.03, 1.226, 0.717], [5.127, 7.354, 4.519], [7.884, 10.143, 5.636], [0.342, 10.445, 0.152]]}}, "run_times": ["melt and quench on the learned potential PET-MAD-S 1.6 (with VASP's single points, to correct its pressure), 6 runs (100 to 103 atoms): 3,390 to 5,311 s each on 4 vCPUs (AMD EPYC, Intel Xeon).", "r²SCAN+rVV10 relaxation in VASP, 6 runs (100 to 103 atoms): 215 to 332 s each on 16 vCPUs (AMD EPYC, Intel Xeon).", "r²SCAN response to a field in VASP, 4 runs (100 to 103 atoms): 648 to 1,501 s each on 16 vCPUs (AMD EPYC, Intel Xeon).", "r²SCAN+rVV10 force constants in VASP, 4 runs (100 to 103 atoms): 502 to 657 s each on 16 vCPUs (AMD EPYC, Intel Xeon).", "r²SCAN+rVV10 elastic constants in VASP, 6 runs (100 to 103 atoms): 524 to 1,007 s each on 16 vCPUs (AMD EPYC, Intel Xeon).", "HSE06 levels in VASP, 4 runs (100 to 103 atoms): 89 to 166 s each on 16 vCPUs (AMD EPYC, Intel Xeon).", "r²SCAN optical spectrum in VASP, 4 runs (100 to 103 atoms): 446 to 707 s each on 16 vCPUs (AMD EPYC, Intel Xeon)."]}